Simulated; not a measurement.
{"formula": "AgPdF5", "space_group": "Immm", "property": "band gap", "method": {"name": "HSE06, without phonons or spin–orbit coupling", "program": "dft", "known_error": "In our tests HSE06 left no gap in two magnets that are measured to have one of about 1 eV or more."}, "notes": ["The calculation keeps the crystal's symmetry, so it could miss a gap that needs orbitals or charges to order, or atoms to pair.", "The remaining notes are on the crystal's structure and ground state.", "Without a U, r²SCAN can turn an insulating oxide or halide with moments into a metal.", "r²SCAN can give a metal moments that are too large, or that the real one lacks, and can choose the wrong order."], "caution": "The crystal's structure or ground state is in some doubt; see the notes after the results.", "structure": {"cell": {"a": 3.987, "b": 6.517, "c": 8.118}, "sites": [["Ag", "2a", 0, 0, 0], ["Pd", "2c", 0.5, 0.5, 0], ["F", "2d", 0.5, 0, 0.5], ["F", "4h", 0, 0.2971, 0.5], ["F", "4i", 0, 0, 0.2595]], "relaxed_in": "r²SCAN", "starting_structure": "a calculated one from the Alexandria database"}, "values": {"band_gap_eV": 0.0, "sizes_of_the_largest_moments_within_atomic_spheres_μB": {"Ag": 0.35}}, "ground_state": {"method": "r²SCAN", "program": "dft", "energy_above_hull_meV_per_atom": 22, "band_gap_eV": 0.0, "magnetic_order": "ferromagnetic", "kind_of_order_is_decided_in_this_method": false}, "notes_on_the_results": {"notes": ["Neither spin has a gap at the Fermi level in HSE06.", "The remaining notes are on the crystal's structure and ground state.", "The magnetic order is undecided, since the lowest states are too close to rank with confidence."]}, "run_times": {"this_property": ["HSE06 single point with band energies, 2 runs (7 atoms, 144 k-points, bands at 8 k-points, spin-polarised): 42 min to 2.0 h each on 16 vCPUs (AMD EPYC).", "PBEsol+U single point, 2 runs (7 atoms, 32 k-points, spin-polarised): 7 to 8 s each on 4 vCPUs (AMD EPYC).", "PBEsol+U search for the lowest filling of the orbitals (7 atoms, 32 k-points, spin-polarised, light settings): 5 s on 4 vCPUs (AMD EPYC).", "Together these used 44 vCPU-hours."]}}